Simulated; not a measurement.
{"material": "amorphous Ta₅₁Ba₂₅Si₁₇Zr₇ oxide", "family": "optical oxide films and glasses", "design": {"base": "Ta", "second": "Si", "second_percent": 17, "third": "Ba", "third_percent": 25, "fourth": "Zr", "fourth_percent": 7}, "nominal_atomic_percent": {"Ba": 8.32, "O": 66.72, "Si": 5.66, "Ta": 16.97, "Zr": 2.33}, "method": "One cell of this glass, which learned potentials quenched from the melt and DFT then relaxed. One cell's values scatter about the glass's. Springs kept the hot anions from pairing. So fast a quench leaves more disorder than a real glass has, and the composition may really crystallise or unmix. VASP then calculated the cells in r²SCAN+rVV10 at one k-point, without spin. A learned potential proposes how the ions follow a strain or a field, and directions in which it slides are pinned. That can leave one cell's modulus a fifth too high. The moduli are Voigt's averages, an upper bound. Neighbours are counted within 1.32 times the cation's usual distance to its three nearest anions, and their means are over the cations. The mean bond length averages each kind of bond's median. The formation energy is from the elements' crystals and molecules, with no correction. The electrons' responses are plain r²SCAN's. The spectrum is of independent electrons on a finer mesh, with the empty bands raised by HSE06's shift. Tauc's line is fitted where α is 30,000 to 200,000 per cm, and no gap is given where it ends well below the cells' lowest transitions. The index is at 633 nm, from ε∞ in a finite field, with that spectrum's dispersion.", "check_against_measurements": {"summary": "Against measurements on dense films and bulk glasses of oxides and oxynitrides, this method's mean error, and its root-mean-square error in a change, were: density 1% low and 5% (45 cases); Young's modulus 18% low and 21% (29 cases); index 1% high and 3% (34 cases); dielectric constant κ 3% low and 37% (76 cases); Tauc gap 13% low and 23% (31 cases, and 1 with no value). Over amorphous materials of all sorts, they were 1% high and 2% for 50 bond lengths, and 1% high and 13% for 53 coordination numbers. No formation energy or thermal conductivity was compared.", "properties": {"density": {"bar": "met", "least_change_taken_as_resolved": "12%"}, "Young's modulus": {"bar": "missed, with an error in a change of 21% (23% among films), against a bar of 11% and 64% for predicting no change", "least_change_taken_as_resolved": "26%"}, "refractive index": {"bar": "missed, with an error in a change of 4.1% among films, against a bar of 3.5% and 19% for predicting no change", "least_change_taken_as_resolved": "7%"}, "dielectric constant κ": {"bar": "missed, with an error in a change of 37% (45% among films), against a bar of 15% and 90% for predicting no change", "least_change_taken_as_resolved": "57%"}, "Tauc gap": {"bar": "missed, with an error in a change of 23%, against a bar of 9% and 39% for predicting no change", "least_change_taken_as_resolved": "26%"}, "mean bond length": {"bar": "missed, with an error in a change of 2.7% among films, against a bar of 2% and 22% for predicting no change", "least_change_taken_as_resolved": "4%"}, "mean coordination number": {"bar": "missed, with an error in a change of 13% (15% among films), against a bar of 10% and 69% for predicting no change", "least_change_taken_as_resolved": "17%"}}}, "atoms_in_the_cell": {"Ba": 8, "O": 64, "Si": 5, "Ta": 16, "Zr": 3}, "density_g_per_cm3": 6.319, "youngs_modulus_gpa": 79.783, "mean_coordination": 6.031, "mean_bond_length_angstrom": 2.22, "formation_energy_ev_per_atom": -3.204, "bulk_modulus_gpa": 76.297, "shear_modulus_gpa": 30.091, "failures": [], "structure_from_the_learned_potential": {"cubic_cell_side_angstrom": 11.334, "positions_angstrom": {"Ba": [[4.805, 4.692, 1.605], [2.788, 11.195, 10.986], [7.731, 10.908, 1.114], [0.015, 9.28, 2.125], [7.223, 8.344, 4.931], [8.627, 3.604, 0.614], [7.484, 5.71, 8.416], [1.465, 2.154, 7.293]], "O": [[0.329, 9.05, 7.322], [1.177, 2.103, 3.557], [10.309, 6.642, 8.5], [3.672, 2.381, 3.028], [0.885, 11.015, 9.058], [6.51, 6.076, 5.911], [2.598, 4.018, 9.093], [9.629, 5.95, 2.131], [4.724, 8.907, 0.572], [5.814, 2.792, 8.187], [3.337, 10.67, 2.049], [11.004, 9.266, 4.64], [5.297, 9.513, 3.454], [4.811, 3.941, 5.553], [2.468, 4.615, 3.821], [5.259, 4.411, 10.117], [7.187, 8.401, 8.618], [7.315, 2.481, 5.987], [7.896, 0.749, 7.99], [7.01, 5.872, 1.597], [2.895, 11.126, 4.674], [3.057, 9.902, 7.008], [9.826, 10.237, 9.179], [3.677, 6.941, 2.53], [6.114, 10.337, 7.194], [10.748, 3.832, 2.848], [5.18, 6.97, 9.838], [4.387, 9.589, 9.325], [4.49, 0.795, 9.329], [8.921, 9.871, 6.623], [10.423, 1.741, 8.348], [0.707, 2.317, 10.469], [3.023, 5.451, 11.138], [9.276, 1.213, 11.088], [8.279, 3.299, 9.175], [6.35, 2.126, 0.041], [4.629, 5.451, 7.596], [2.338, 8.666, 3.566], [5.627, 0.955, 5.105], [3.987, 6.396, 5.141], [8.379, 8.429, 2.604], [7.262, 8.333, 0.121], [8.168, 10.842, 4.291], [6.913, 10.479, 9.97], [0.386, 11.327, 6.026], [11.193, 3.196, 5.459], [2.461, 6.791, 8.648], [9.298, 4.192, 6.896], [0.416, 8.342, 9.734], [1.657, 7.478, 5.663], [8.866, 5.982, 10.744], [6.355, 0.98, 2.817], [1.888, 3.631, 1.496], [0.217, 11.12, 0.28], [8.682, 2.29, 3.193], [3.949, 1.261, 6.94], [9.462, 1.384, 5.476], [0.673, 6.373, 3.146], [10.587, 0.299, 3.471], [10.134, 5.544, 4.761], [0.489, 5.204, 6.829], [3.509, 2.587, 11.105], [10.077, 7.947, 0.398], [0.342, 5.206, 10.782]], "Si": [[5.026, 5.539, 6.024], [0.039, 9.646, 8.814], [2.238, 3.193, 3.03], [10.667, 5.424, 3.205], [10.582, 4.598, 6.013]], "Ta": [[8.807, 2.424, 7.708], [7.931, 10.229, 8.34], [5.151, 2.493, 10.088], [8.317, 7.15, 1.27], [3.81, 5.64, 9.333], [10.58, 2.158, 3.912], [2.416, 6.624, 4.032], [10.074, 10.739, 5.302], [5.905, 8.678, 10.176], [4.026, 8.889, 2.328], [7.508, 1.24, 4.331], [10.842, 0.812, 10.258], [1.871, 3.866, 10.924], [4.452, 10.806, 7.842], [5.403, 2.403, 6.438], [10.572, 6.699, 10.367]], "Zr": [[1.69, 9.715, 5.49], [4.271, 0.512, 3.509], [0.856, 7.047, 7.568]]}}, "structure_relaxed_by_dft": {"cubic_cell_side_angstrom": 11.259, "positions_angstrom": {"Ba": [[4.793, 4.618, 1.636], [2.76, 11.122, 10.918], [7.741, 10.883, 1.131], [0.07, 9.214, 2.086], [7.07, 8.309, 4.951], [8.545, 3.602, 0.622], [7.43, 5.686, 8.362], [1.462, 2.173, 7.273]], "O": [[0.305, 8.991, 7.257], [1.185, 2.019, 3.517], [10.218, 6.617, 8.441], [3.678, 2.386, 3.036], [0.903, 10.967, 8.966], [6.525, 5.973, 5.843], [2.633, 3.98, 9.048], [9.589, 5.893, 2.073], [4.663, 8.861, 0.55], [5.766, 2.785, 8.126], [3.256, 10.591, 2.048], [10.938, 9.154, 4.587], [5.26, 9.507, 3.424], [4.741, 3.914, 5.475], [2.409, 4.563, 3.879], [5.273, 4.386, 10.089], [7.155, 8.34, 8.576], [7.259, 2.511, 5.922], [7.798, 0.74, 7.871], [6.945, 5.868, 1.673], [2.888, 11.055, 4.668], [3.015, 9.77, 6.976], [9.76, 10.197, 9.101], [3.669, 6.877, 2.51], [6.052, 10.219, 7.117], [10.709, 3.793, 2.825], [5.189, 6.93, 9.778], [4.334, 9.528, 9.278], [4.434, 0.797, 9.255], [8.844, 9.749, 6.565], [10.334, 1.721, 8.272], [0.725, 2.313, 10.387], [3.03, 5.439, 11.091], [9.211, 1.251, 11.013], [8.204, 3.28, 9.136], [6.344, 2.052, 0.046], [4.63, 5.415, 7.542], [2.335, 8.602, 3.562], [5.608, 0.916, 5.088], [4.01, 6.404, 5.107], [8.358, 8.38, 2.672], [7.199, 8.339, 0.19], [8.088, 10.752, 4.26], [6.861, 10.434, 9.902], [0.357, 0.006, 5.94], [11.123, 3.15, 5.406], [2.47, 6.762, 8.607], [9.23, 4.174, 6.837], [0.413, 8.299, 9.678], [1.632, 7.396, 5.629], [8.758, 5.973, 10.686], [6.294, 0.999, 2.782], [1.88, 3.63, 1.517], [0.192, 11.026, 0.256], [8.634, 2.259, 3.12], [3.899, 1.234, 6.879], [9.369, 1.36, 5.408], [0.698, 6.34, 3.06], [10.473, 0.241, 3.391], [10.122, 5.525, 4.724], [0.512, 5.122, 6.836], [3.505, 2.579, 11.074], [9.983, 7.948, 0.397], [0.342, 5.181, 10.716]], "Si": [[5.02, 5.49, 5.967], [0.045, 9.602, 8.748], [2.225, 3.156, 3.04], [10.627, 5.39, 3.16], [10.533, 4.559, 5.973]], "Ta": [[8.714, 2.421, 7.646], [7.878, 10.149, 8.256], [5.134, 2.469, 10.035], [8.251, 7.14, 1.31], [3.826, 5.621, 9.292], [10.518, 2.114, 3.86], [2.407, 6.569, 4.014], [9.983, 10.62, 5.215], [5.861, 8.665, 10.134], [3.987, 8.828, 2.315], [7.457, 1.244, 4.306], [10.767, 0.833, 10.17], [1.871, 3.866, 10.87], [4.396, 10.722, 7.772], [5.346, 2.389, 6.38], [10.473, 6.668, 10.312]], "Zr": [[1.668, 9.659, 5.448], [4.26, 0.492, 3.476], [0.858, 6.993, 7.532]]}}, "run_times": ["melt and quench on the learned potential PET-MAD-S 1.6 (with VASP's single points, to correct its pressure), 6 runs (96 to 103 atoms): 7,665 to 8,490 s each on 4 vCPUs (AMD EPYC).", "r²SCAN+rVV10 relaxation in VASP, 6 runs (96 to 103 atoms): 441 to 2,565 s each on 16 vCPUs (AMD EPYC).", "r²SCAN response to a field in VASP, 4 runs (96 to 103 atoms): 2,294 to 2,976 s each on 16 vCPUs (AMD EPYC).", "r²SCAN+rVV10 force constants in VASP, 4 runs (96 to 103 atoms): 744 to 1,213 s each on 16 vCPUs (AMD EPYC).", "r²SCAN+rVV10 elastic constants in VASP, 6 runs (96 to 103 atoms): 1,038 to 4,842 s each on 16 vCPUs (AMD EPYC, Intel Xeon).", "HSE06 levels in VASP, 4 runs (96 to 103 atoms): 330 to 444 s each on 16 vCPUs (AMD EPYC).", "r²SCAN optical spectrum in VASP, 4 runs (96 to 103 atoms): 500 to 1,255 s each on 16 vCPUs (AMD EPYC)."]}